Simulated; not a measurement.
{"formula": "TlPbPS4", "space_group": "Pnma", "property": "phonon spectrum", "method": {"name": "harmonic phonons by finite displacements in r²SCAN+rVV10", "program": "Our DFT code for the forces and phonopy 4.13 for the interpolation, with our own scripts for the force constants and sums", "known_error": "In our tests of r²SCAN, 11 of 136 crystals with a measured structure had an imaginary mode, and in 7 crystals whose lowest mode was at 20i to 73i cm⁻¹, VASP's lay within 9 cm⁻¹ of it."}, "notes": ["The force constants are from frozen waves at 8 distinct wavevectors, on a superlattice that is at least 13 Å across.", "The LO–TO splitting is from Born charges and ε∞ found by perturbation theory in our DFT code with r²SCAN.", "The optical frequencies at Γ are without the shift of the longitudinal modes.", "The zone's boundary is listed only where a wave doubles the cell.", "The dispersion's lines are in the reciprocal axes of the conventional cell, and run from Γ up to the wave that doubles the primitive cell. A point with * is interpolated, which is least sure for the lowest branches, and can make a real mode imaginary. At ζ = 0 the longitudinal modes have their shift for that direction.", "A negative frequency is an imaginary one.", "Wavevectors q are in the reciprocal axes of the conventional cell.", "The vibrations are calculated without spin–orbit coupling, which can shift them with such heavy atoms.", "The remaining notes are on the crystal's structure and ground state.", "The gap in r²SCAN+rVV10 is typically 20 to 30% too narrow, by our tests.", "With spin–orbit coupling a gap in r²SCAN+rVV10 is usually too narrow, so it needn't be nearer the real one than the gap without."], "caution": "Some of these results are doubtful; see the notes after them.", "structure": {"cell": {"a": 12.284, "b": 6.571, "c": 8.663}, "sites": [["Tl", "4c", 0.1063, 0.25, 0.1263], ["Pb", "4c", 0.1313, 0.25, 0.6066], ["P", "4c", 0.3468, 0.25, 0.8738], ["S", "4c", 0.432, 0.25, 0.0776], ["S", "4c", 0.4489, 0.25, 0.6873], ["S", "8d", 0.2469, 0.0014, 0.8641]], "relaxed_in": "r²SCAN+rVV10", "starting_structure": "a measured one from the Crystallography Open Database"}, "values": {"has_imaginary_modes": true, "most_imaginary_frequency_cm-1": -39, "most_imaginary_at": "Γ", "highest_frequency_cm-1": 571, "optical_frequencies_at_gamma_cm-1": [-39, -16, 11, 21, 25, 32, 32, 34, 35, 35, 38, 42, 43, 43, 44, 47, 48, 56, 57, 59, 60, 68, 69, 72, 78, 80, 90, 92, 99, 99, 101, 102, 102, 107, 111, 112, 125, 126, 128, 130, 134, 143, 150, 155, 161, 173, 177, 191, 193, 214, 217, 228, 237, 242, 243, 244, 244, 261, 264, 265, 267, 280, 280, 281, 295, 417, 417, 418, 419, 535, 536, 537, 537, 538, 538, 539, 539, 542, 550, 558, 558], "highest_longitudinal_frequency_at_gamma_cm-1": 571, "frequencies_at_zone_boundary_cm-1": {"q = (1/2, 0, 0)": [-28, -28, 9, 9, 23, 23, 24, 24, 28, 28, 35, 35, 41, 41, 41, 41, 43, 43, 45, 45, 49, 49, 58, 58, 74, 74, 76, 76, 83, 83, 94, 94, 102, 102, 102, 102, 116, 116, 118, 118, 132, 132, 141, 141, 148, 148, 156, 156, 175, 175, 192, 192, 216, 216, 234, 234, 242, 242, 244, 244, 264, 264, 264, 264, 281, 281, 293, 293, 417, 417, 419, 419, 534, 534, 538, 538, 538, 538, 540, 540, 547, 547, 567, 567], "q = (1/2, 0, 1/2)": [-23, -23, 13, 13, 21, 21, 25, 25, 26, 26, 30, 30, 41, 41, 46, 46, 46, 46, 46, 46, 54, 54, 60, 60, 65, 65, 78, 78, 89, 89, 97, 97, 99, 99, 100, 100, 121, 121, 123, 123, 128, 128, 132, 132, 150, 150, 156, 156, 183, 183, 185, 185, 214, 214, 233, 233, 243, 243, 244, 244, 262, 262, 265, 265, 282, 282, 289, 289, 417, 417, 418, 418, 535, 535, 536, 536, 538, 538, 538, 538, 552, 552, 561, 561], "q = (0, 0, 1/2)": [-23, -23, 14, 14, 20, 20, 26, 26, 29, 29, 33, 33, 41, 41, 44, 44, 45, 45, 47, 47, 51, 51, 55, 55, 68, 68, 78, 78, 87, 87, 97, 97, 100, 100, 111, 111, 120, 120, 121, 121, 126, 126, 132, 132, 149, 149, 157, 157, 183, 183, 185, 185, 213, 213, 234, 234, 243, 243, 244, 244, 265, 265, 266, 266, 277, 277, 290, 290, 417, 417, 418, 418, 534, 534, 537, 537, 539, 539, 540, 540, 548, 548, 562, 562], "q = (0, 1/2, 1/2)": [28, 28, 28, 28, 33, 33, 33, 33, 34, 34, 37, 37, 42, 42, 45, 45, 49, 49, 54, 54, 61, 61, 63, 63, 79, 79, 81, 81, 88, 88, 91, 91, 96, 96, 98, 98, 110, 110, 118, 118, 136, 136, 142, 142, 156, 156, 161, 161, 190, 190, 195, 195, 208, 208, 226, 226, 254, 254, 255, 255, 259, 259, 259, 259, 270, 270, 280, 280, 415, 415, 415, 415, 533, 533, 534, 534, 541, 541, 546, 546, 549, 549, 553, 553], "q = (1/2, 1/2, 0)": [28, 28, 28, 28, 32, 32, 32, 32, 37, 37, 37, 37, 42, 42, 42, 42, 52, 52, 52, 52, 60, 60, 60, 60, 81, 81, 81, 81, 90, 90, 90, 90, 96, 96, 96, 96, 118, 118, 118, 118, 144, 144, 144, 144, 156, 156, 156, 156, 192, 192, 192, 192, 217, 217, 217, 217, 256, 256, 256, 256, 258, 258, 258, 258, 276, 276, 276, 276, 415, 415, 415, 415, 535, 535, 535, 535, 542, 542, 542, 542, 553, 553, 553, 553], "q = (1/2, 1/2, 1/2)": [29, 29, 29, 29, 34, 34, 34, 34, 35, 35, 35, 35, 44, 44, 44, 44, 52, 52, 52, 52, 60, 60, 60, 60, 79, 79, 79, 79, 90, 90, 90, 90, 97, 97, 97, 97, 117, 117, 117, 117, 138, 138, 138, 138, 157, 157, 157, 157, 192, 192, 192, 192, 217, 217, 217, 217, 255, 255, 255, 255, 258, 258, 258, 258, 276, 276, 276, 276, 415, 415, 415, 415, 534, 534, 534, 534, 543, 543, 543, 543, 552, 552, 552, 552], "q = (0, 1/2, 0)": [29, 29, 29, 29, 32, 32, 32, 32, 35, 35, 37, 37, 40, 40, 42, 42, 50, 50, 53, 53, 59, 59, 63, 63, 75, 75, 88, 88, 90, 90, 92, 92, 93, 93, 99, 99, 112, 112, 120, 120, 140, 140, 144, 144, 154, 154, 162, 162, 191, 191, 194, 194, 212, 212, 221, 221, 255, 255, 258, 258, 258, 258, 261, 261, 270, 270, 279, 279, 415, 415, 415, 415, 535, 535, 536, 536, 538, 538, 545, 545, 552, 552, 554, 554]}, "dispersion_cm-1": {"(ζ, 0, 0)": {"ζ = 0": [-39, -16, 0, 0, 0, 11, 21, 25, 31, 33, 34, 35, 36, 38, 42, 43, 43, 44, 47, 48, 56, 57, 59, 59, 68, 72, 72, 78, 80, 90, 92, 99, 101, 102, 102, 103, 111, 112, 125, 126, 128, 130, 134, 143, 148, 150, 155, 161, 173, 177, 191, 193, 214, 217, 227, 239, 242, 243, 244, 244, 261, 264, 265, 270, 279, 281, 290, 295, 417, 417, 419, 419, 535, 537, 537, 537, 538, 538, 539, 539, 542, 557, 558, 571], "ζ = 1/4*": [-35, -19, 5, 11, 14, 17, 22, 25, 31, 32, 33, 35, 37, 38, 42, 43, 43, 44, 47, 48, 49, 55, 57, 60, 72, 73, 75, 78, 78, 89, 93, 97, 102, 102, 102, 103, 112, 114, 121, 123, 130, 134, 135, 144, 147, 152, 153, 160, 173, 176, 191, 193, 215, 217, 229, 237, 242, 243, 244, 244, 262, 264, 265, 268, 281, 281, 291, 294, 417, 417, 419, 419, 535, 535, 537, 538, 538, 539, 539, 539, 543, 552, 563, 570], "ζ = 1/2": [-28, -28, 9, 9, 23, 23, 24, 24, 28, 28, 35, 35, 41, 41, 41, 41, 43, 43, 45, 45, 49, 49, 58, 58, 74, 74, 76, 76, 83, 83, 94, 94, 102, 102, 102, 102, 116, 116, 118, 118, 132, 132, 141, 141, 148, 148, 156, 156, 175, 175, 192, 192, 216, 216, 234, 234, 242, 242, 244, 244, 264, 264, 264, 264, 281, 281, 293, 293, 417, 417, 419, 419, 534, 534, 538, 538, 538, 538, 540, 540, 547, 547, 567, 567]}, "(0, ζ, 0)": {"ζ = 0": [-16, 0, 0, 0, 11, 12, 21, 25, 31, 34, 35, 35, 38, 42, 43, 43, 43, 47, 48, 56, 57, 59, 59, 65, 68, 69, 72, 78, 80, 90, 92, 99, 99, 101, 102, 103, 107, 111, 125, 126, 128, 130, 134, 135, 143, 150, 155, 161, 175, 177, 191, 193, 214, 217, 227, 237, 242, 244, 244, 251, 261, 264, 265, 267, 279, 280, 281, 295, 417, 417, 418, 419, 535, 536, 537, 537, 538, 539, 539, 542, 550, 556, 557, 558], "ζ = 1/4*": [14, 15, 21, 25, 26, 28, 29, 30, 34, 36, 37, 38, 41, 42, 42, 42, 46, 47, 50, 53, 59, 60, 62, 64, 66, 77, 78, 86, 87, 87, 88, 94, 99, 99, 104, 104, 111, 111, 119, 129, 132, 133, 135, 138, 147, 150, 158, 161, 183, 184, 193, 196, 211, 217, 221, 230, 249, 249, 252, 255, 259, 262, 262, 264, 275, 276, 279, 289, 416, 416, 416, 417, 534, 536, 536, 538, 538, 540, 542, 542, 550, 554, 555, 556], "ζ = 1/2": [29, 29, 29, 29, 32, 32, 32, 32, 35, 35, 37, 37, 40, 40, 42, 42, 50, 50, 53, 53, 59, 59, 63, 63, 75, 75, 88, 88, 90, 90, 92, 92, 93, 93, 99, 99, 112, 112, 120, 120, 140, 140, 144, 144, 154, 154, 162, 162, 191, 191, 194, 194, 212, 212, 221, 221, 255, 255, 258, 258, 258, 258, 261, 261, 270, 270, 279, 279, 415, 415, 415, 415, 535, 535, 536, 536, 538, 538, 545, 545, 552, 552, 554, 554]}, "(0, 0, ζ)": {"ζ = 0": [-39, -16, 0, 0, 0, 11, 21, 25, 31, 33, 34, 35, 35, 38, 42, 43, 43, 43, 47, 48, 56, 57, 59, 60, 68, 69, 78, 80, 90, 92, 99, 99, 101, 102, 102, 107, 111, 112, 125, 125, 128, 130, 130, 134, 143, 150, 155, 161, 173, 177, 191, 193, 214, 217, 228, 237, 242, 243, 244, 244, 264, 265, 267, 268, 279, 280, 282, 295, 417, 417, 418, 419, 535, 536, 537, 537, 538, 538, 539, 542, 549, 550, 558, 558], "ζ = 1/4*": [-34, -10, -6, 15, 19, 19, 23, 25, 26, 31, 33, 35, 36, 40, 40, 43, 44, 44, 47, 48, 54, 54, 58, 62, 65, 71, 75, 82, 85, 92, 95, 99, 100, 102, 107, 111, 112, 115, 124, 124, 128, 129, 129, 134, 145, 151, 154, 160, 176, 179, 189, 191, 213, 215, 230, 237, 242, 243, 244, 244, 265, 265, 267, 267, 278, 279, 286, 294, 417, 417, 418, 419, 533, 536, 537, 537, 538, 539, 539, 541, 549, 549, 560, 560], "ζ = 1/2": [-23, -23, 14, 14, 20, 20, 26, 26, 29, 29, 33, 33, 41, 41, 44, 44, 45, 45, 47, 47, 51, 51, 55, 55, 68, 68, 78, 78, 87, 87, 97, 97, 100, 100, 111, 111, 120, 120, 121, 121, 126, 126, 132, 132, 149, 149, 157, 157, 183, 183, 185, 185, 213, 213, 234, 234, 243, 243, 244, 244, 265, 265, 266, 266, 277, 277, 290, 290, 417, 417, 418, 418, 534, 534, 537, 537, 539, 539, 540, 540, 548, 548, 562, 562]}}, "density_of_states": {"bin_width_cm-1": 40, "percent_of_modes": [14, 17, 15, 11, 5, 5, 12, 2, 0, 0, 5, 0, 0, 14, 1], "percent_imaginary": 0.7}, "mean_frequency_cm-1": null, "zero_point_energy_meV_per_atom": null, "vibrational_entropy_J_per_K_mol_atoms": null, "isochoric_heat_capacity_J_per_K_mol_atoms": null}, "ground_state": {"method": "r²SCAN+rVV10", "program": "our DFT code", "energy_above_hull_meV_per_atom": 0, "magnetic_order": "none"}, "notes_on_the_results": {"notes": ["There are imaginary modes at 4 of the 8 wavevectors that were calculated. The lowest calculated mode is 39i cm⁻¹ at Γ. It has 56% of its kinetic energy on S and 37% on Pb, and moves the atoms mostly along b. S moves furthest. So the crystal would distort at 0 K, unless zero-point motion prevents it. Heat can make such a structure stable, which harmonic phonons can't show.", "The sums over the modes don't count as values, since they need every mode to be real. With every imaginary mode, which is 0.7% of all, taken as a real one of the same size, the sums over the zone give a mean frequency of 198 cm⁻¹, a zero-point energy of 36.8 meV per atom, and at 298 K an entropy of 38.4 and a heat capacity of 22.3 J/(K·mol of atoms). The lowest gap in the spectrum runs from 162 to 173 cm⁻¹."]}, "run_times": {"this_property": ["Our DFT code, r²SCAN+rVV10 single point, 110 runs: from 15 s (28 atoms, 32 k-points) to 57 s (56 atoms, 16 k-points) on 16 vCPUs (AMD EPYC), summing to 56 min.", "Our DFT code, r²SCAN DFPT permittivity and Born charges with their ground state (28 atoms, 24 k-points, further k-points of its own for the field's response): 1.7 min on 16 vCPUs (AMD EPYC).", "phonopy, phonon spectrum and thermal properties from given force constants (28 atoms): 4 s on 4 vCPUs (AMD EPYC).", "phonopy, phonon density of states from given force constants (28 atoms): 2 s on 4 vCPUs (AMD EPYC).", "phonopy, phonon dispersion from given force constants (28 atoms): 2 s on 4 vCPUs (AMD EPYC).", "Together these used 15 vCPU-hours."]}}